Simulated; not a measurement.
{"series": "Core levels after adsorption of Zr(NEtMe)4 on hydroxylated crystalline oxides", "what_changes": "the oxide", "about": "These values are gathered from the members' own records, and the series may have further members that aren't given here. A pair of members is compared in the methods that have both. The methods disagree on it if two put it in opposite orders, each by more than any stated margin, and it's otherwise too close to tell if one is within that margin. Signs are counted likewise. A percentage is null where the mean size is within the margin. Agreement between methods doesn't show that they're right.", "quantities": [{"quantity": "Zr 3d5/2 binding energy from the clean face's vacuum level, in eV", "methods_and_checks": ["Plane-wave PAW DFT in VASP 6.6.1, as the difference of total energies with and without a core hole, corrected on a surface for the hole's periodic images. Each functional takes the same structure, which r²SCAN+rVV10 in our DFT code relaxed, mostly from a learned potential's proposal. Each element's binding energies are tied to one measured line, so the functionals' agreement on their size shows little, and it's their changes between members that test them. The runs have a frozen core, and on our test molecules r²SCAN's 2p shifts of Al, Si, P and S were on average 6 to 7% larger than all-electron PySCF's, by up to 0.6 eV, and some metals' were off by as large a share or more. A small shift whose initial- and final-state parts nearly cancel can be off by a larger one. A member with unlike atoms of an element gives the sort that its note names. Unless the quantity names an element, that atom can be of another element from one member to the next, as the one that binds comes first. Outside metals each face has its own zero, its vacuum level, so a change of binding energy between faces includes that of their potentials, and spectra wouldn't show it as it stands. Members can differ in their site and coverage, and their own records have the known errors."], "members": [{"member": "hydroxylated α-Al₂O₃(0001), with 15.3 bridging OH per nm²", "note": "3d5/2 of Zr in Zr(NEtMe)4, bonded to 4 N, and to O of the surface; its sort is unchecked against measurements", "r²SCAN": 184.79, "HSE06": 184.8, "PBEsol": 184.49}, {"member": "α-cristobalite SiO₂(101) with 4.9 single silanols per nm²", "note": "3d5/2 of Zr in Zr(NEtMe)4 (which has no bond to the surface), bonded to 4 N; its own record has a doubt; its sort is unchecked against measurements", "r²SCAN": 185.46, "HSE06": 185.46, "PBEsol": 185.14}, {"member": "hydroxylated monoclinic ZrO₂(-111), with 4.5 bridging OH per nm²", "note": "3d5/2 of Zr in Zr(NEtMe)4, bonded to 4 N, and to 2 O of the surface; its sort is unchecked against measurements", "r²SCAN": 185.73, "HSE06": 185.75, "PBEsol": 185.39}], "agreement": {"margin": 0.1, "all methods": {"on_each_member's_sign": {"agree": 3, "disagree": 0}, "on_each_pair's_order": {"agree": 3, "disagree": 0}}, "HSE06 against r²SCAN": {"on_each_member's_sign": {"agree": 3, "disagree": 0}, "on_each_pair's_order": {"agree": 3, "disagree": 0}, "mean_difference": 0.01, "mean_absolute_difference_as_percent_of_the_mean_size": 0.0, "mean_absolute_difference_in_changes_between_members_as_percent_of_their_mean_size": 2.1}, "PBEsol against r²SCAN": {"on_each_member's_sign": {"agree": 3, "disagree": 0}, "on_each_pair's_order": {"agree": 3, "disagree": 0}, "mean_difference": -0.32, "mean_absolute_difference_as_percent_of_the_mean_size": 0.2, "mean_absolute_difference_in_changes_between_members_as_percent_of_their_mean_size": 4.3}}}, {"quantity": "shift from free Zr(NEtMe)4's Zr bonded to 4 N, in eV", "methods_and_checks": ["Plane-wave PAW DFT in VASP 6.6.1, as the difference of total energies with and without a core hole, corrected on a surface for the hole's periodic images. Each functional takes the same structure, which r²SCAN+rVV10 in our DFT code relaxed, mostly from a learned potential's proposal. Each element's binding energies are tied to one measured line, so the functionals' agreement on their size shows little, and it's their changes between members that test them. The runs have a frozen core, and on our test molecules r²SCAN's 2p shifts of Al, Si, P and S were on average 6 to 7% larger than all-electron PySCF's, by up to 0.6 eV, and some metals' were off by as large a share or more. A small shift whose initial- and final-state parts nearly cancel can be off by a larger one. A member with unlike atoms of an element gives the sort that its note names. Unless the quantity names an element, that atom can be of another element from one member to the next, as the one that binds comes first. Outside metals each face has its own zero, its vacuum level, so a change of binding energy between faces includes that of their potentials, and spectra wouldn't show it as it stands. Members can differ in their site and coverage, and their own records have the known errors."], "members": [{"member": "hydroxylated α-Al₂O₃(0001), with 15.3 bridging OH per nm²", "note": "3d5/2 of Zr in Zr(NEtMe)4, bonded to 4 N, and to O of the surface; counted from free Zr(NEtMe)4's Zr bonded to 4 N; its sort is unchecked against measurements", "r²SCAN": -0.36, "HSE06": -0.36, "PBEsol": -0.38}, {"member": "α-cristobalite SiO₂(101) with 4.9 single silanols per nm²", "note": "3d5/2 of Zr in Zr(NEtMe)4 (which has no bond to the surface), bonded to 4 N; counted from free Zr(NEtMe)4's Zr bonded to 4 N; its own record has a doubt; its sort is unchecked against measurements", "r²SCAN": 0.31, "HSE06": 0.3, "PBEsol": 0.28}, {"member": "hydroxylated monoclinic ZrO₂(-111), with 4.5 bridging OH per nm²", "note": "3d5/2 of Zr in Zr(NEtMe)4, bonded to 4 N, and to 2 O of the surface; counted from free Zr(NEtMe)4's Zr bonded to 4 N; its sort is unchecked against measurements", "r²SCAN": 0.58, "HSE06": 0.59, "PBEsol": 0.53}], "agreement": {"margin": 0.1, "all methods": {"on_each_member's_sign": {"agree": 3, "disagree": 0}, "on_each_pair's_order": {"agree": 3, "disagree": 0}}, "HSE06 against r²SCAN": {"on_each_member's_sign": {"agree": 3, "disagree": 0}, "on_each_pair's_order": {"agree": 3, "disagree": 0}, "mean_difference": 0.0, "mean_absolute_difference_as_percent_of_the_mean_size": 1.6, "mean_absolute_difference_in_changes_between_members_as_percent_of_their_mean_size": 2.1}, "PBEsol against r²SCAN": {"on_each_member's_sign": {"agree": 3, "disagree": 0}, "on_each_pair's_order": {"agree": 3, "disagree": 0}, "mean_difference": -0.0333, "mean_absolute_difference_as_percent_of_the_mean_size": 8.0, "mean_absolute_difference_in_changes_between_members_as_percent_of_their_mean_size": 3.2}}}, {"quantity": "N 1s binding energy from the clean face's vacuum level, in eV", "methods_and_checks": ["Plane-wave PAW DFT in VASP 6.6.1, as the difference of total energies with and without a core hole, corrected on a surface for the hole's periodic images. Each functional takes the same structure, which r²SCAN+rVV10 in our DFT code relaxed, mostly from a learned potential's proposal. Each element's binding energies are tied to one measured line, so the functionals' agreement on their size shows little, and it's their changes between members that test them. The runs have a frozen core, and on our test molecules r²SCAN's 2p shifts of Al, Si, P and S were on average 6 to 7% larger than all-electron PySCF's, by up to 0.6 eV, and some metals' were off by as large a share or more. A small shift whose initial- and final-state parts nearly cancel can be off by a larger one. A member with unlike atoms of an element gives the sort that its note names. Unless the quantity names an element, that atom can be of another element from one member to the next, as the one that binds comes first. Outside metals each face has its own zero, its vacuum level, so a change of binding energy between faces includes that of their potentials, and spectra wouldn't show it as it stands. Members can differ in their site and coverage, and their own records have the known errors."], "members": [{"member": "hydroxylated α-Al₂O₃(0001), with 15.3 bridging OH per nm²", "note": "1s of N in Zr(NEtMe)4, bonded to 2 C and Zr; its sort is unchecked against measurements", "r²SCAN": 401.86, "HSE06": 401.9, "PBEsol": 402.04}, {"member": "α-cristobalite SiO₂(101) with 4.9 single silanols per nm²", "note": "1s of N in Zr(NEtMe)4 (which has no bond to the surface), bonded to 2 C and Zr; its own record has a doubt; its sort is unchecked against measurements", "r²SCAN": 402.93, "HSE06": 402.98, "PBEsol": 403.08}, {"member": "hydroxylated monoclinic ZrO₂(-111), with 4.5 bridging OH per nm²", "note": "1s of N in Zr(NEtMe)4, bonded to 2 C and Zr, and to Zr of the surface; its sort is unchecked against measurements", "r²SCAN": 402.19, "HSE06": 402.26, "PBEsol": 402.39}], "agreement": {"margin": 0.1, "all methods": {"on_each_member's_sign": {"agree": 3, "disagree": 0}, "on_each_pair's_order": {"agree": 3, "disagree": 0}}, "HSE06 against r²SCAN": {"on_each_member's_sign": {"agree": 3, "disagree": 0}, "on_each_pair's_order": {"agree": 3, "disagree": 0}, "mean_difference": 0.0533, "mean_absolute_difference_as_percent_of_the_mean_size": 0.0, "mean_absolute_difference_in_changes_between_members_as_percent_of_their_mean_size": 2.8}, "PBEsol against r²SCAN": {"on_each_member's_sign": {"agree": 3, "disagree": 0}, "on_each_pair's_order": {"agree": 3, "disagree": 0}, "mean_difference": 0.177, "mean_absolute_difference_as_percent_of_the_mean_size": 0.0, "mean_absolute_difference_in_changes_between_members_as_percent_of_their_mean_size": 4.7}}}, {"quantity": "shift from free Zr(NEtMe)4's N bonded to 2 C and Zr, in eV", "methods_and_checks": ["Plane-wave PAW DFT in VASP 6.6.1, as the difference of total energies with and without a core hole, corrected on a surface for the hole's periodic images. Each functional takes the same structure, which r²SCAN+rVV10 in our DFT code relaxed, mostly from a learned potential's proposal. Each element's binding energies are tied to one measured line, so the functionals' agreement on their size shows little, and it's their changes between members that test them. The runs have a frozen core, and on our test molecules r²SCAN's 2p shifts of Al, Si, P and S were on average 6 to 7% larger than all-electron PySCF's, by up to 0.6 eV, and some metals' were off by as large a share or more. A small shift whose initial- and final-state parts nearly cancel can be off by a larger one. A member with unlike atoms of an element gives the sort that its note names. Unless the quantity names an element, that atom can be of another element from one member to the next, as the one that binds comes first. Outside metals each face has its own zero, its vacuum level, so a change of binding energy between faces includes that of their potentials, and spectra wouldn't show it as it stands. Members can differ in their site and coverage, and their own records have the known errors."], "members": [{"member": "hydroxylated α-Al₂O₃(0001), with 15.3 bridging OH per nm²", "note": "1s of N in Zr(NEtMe)4, bonded to 2 C and Zr; counted from free Zr(NEtMe)4's N bonded to 2 C and Zr; its sort is unchecked against measurements", "r²SCAN": -0.79, "HSE06": -0.77, "PBEsol": -0.79}, {"member": "α-cristobalite SiO₂(101) with 4.9 single silanols per nm²", "note": "1s of N in Zr(NEtMe)4 (which has no bond to the surface), bonded to 2 C and Zr; counted from free Zr(NEtMe)4's N bonded to 2 C and Zr; its own record has a doubt; its sort is unchecked against measurements", "r²SCAN": 0.28, "HSE06": 0.3, "PBEsol": 0.25}, {"member": "hydroxylated monoclinic ZrO₂(-111), with 4.5 bridging OH per nm²", "note": "1s of N in Zr(NEtMe)4, bonded to 2 C and Zr, and to Zr of the surface; counted from free Zr(NEtMe)4's N bonded to 2 C and Zr; its sort is unchecked against measurements", "r²SCAN": -0.45, "HSE06": -0.4, "PBEsol": -0.44}], "agreement": {"margin": 0.1, "all methods": {"on_each_member's_sign": {"agree": 3, "disagree": 0}, "on_each_pair's_order": {"agree": 3, "disagree": 0}}, "HSE06 against r²SCAN": {"on_each_member's_sign": {"agree": 3, "disagree": 0}, "on_each_pair's_order": {"agree": 3, "disagree": 0}, "mean_difference": 0.03, "mean_absolute_difference_as_percent_of_the_mean_size": 5.9, "mean_absolute_difference_in_changes_between_members_as_percent_of_their_mean_size": 2.8}, "PBEsol against r²SCAN": {"on_each_member's_sign": {"agree": 3, "disagree": 0}, "on_each_pair's_order": {"agree": 3, "disagree": 0}, "mean_difference": -0.00667, "mean_absolute_difference_as_percent_of_the_mean_size": 2.6, "mean_absolute_difference_in_changes_between_members_as_percent_of_their_mean_size": 3.7}}}, {"quantity": "C 1s binding energy from the clean face's vacuum level, in eV", "methods_and_checks": ["Plane-wave PAW DFT in VASP 6.6.1, as the difference of total energies with and without a core hole, corrected on a surface for the hole's periodic images. Each functional takes the same structure, which r²SCAN+rVV10 in our DFT code relaxed, mostly from a learned potential's proposal. Each element's binding energies are tied to one measured line, so the functionals' agreement on their size shows little, and it's their changes between members that test them. The runs have a frozen core, and on our test molecules r²SCAN's 2p shifts of Al, Si, P and S were on average 6 to 7% larger than all-electron PySCF's, by up to 0.6 eV, and some metals' were off by as large a share or more. A small shift whose initial- and final-state parts nearly cancel can be off by a larger one. A member with unlike atoms of an element gives the sort that its note names. Unless the quantity names an element, that atom can be of another element from one member to the next, as the one that binds comes first. Outside metals each face has its own zero, its vacuum level, so a change of binding energy between faces includes that of their potentials, and spectra wouldn't show it as it stands. Members can differ in their site and coverage, and their own records have the known errors."], "members": [{"member": "hydroxylated α-Al₂O₃(0001), with 15.3 bridging OH per nm²", "note": "1s of C in Zr(NEtMe)4, bonded to 3 H and N; its sort is unchecked against measurements", "r²SCAN": 289.71, "HSE06": 289.73, "PBEsol": 289.69}, {"member": "α-cristobalite SiO₂(101) with 4.9 single silanols per nm²", "note": "1s of C in Zr(NEtMe)4 (which has no bond to the surface), bonded to 3 H and N; its own record has a doubt; its sort is unchecked against measurements", "r²SCAN": 290.87, "HSE06": 290.88, "PBEsol": 290.82}, {"member": "hydroxylated monoclinic ZrO₂(-111), with 4.5 bridging OH per nm²", "note": "1s of C in Zr(NEtMe)4, bonded to 3 H and N; the mean of 3 at 289.64 and 1 at 290.43 in r²SCAN; its sort is unchecked against measurements", "r²SCAN": 289.84, "HSE06": 289.86, "PBEsol": 289.81}], "agreement": {"margin": 0.1, "all methods": {"on_each_member's_sign": {"agree": 3, "disagree": 0}, "on_each_pair's_order": {"agree": 3, "disagree": 0}}, "HSE06 against r²SCAN": {"on_each_member's_sign": {"agree": 3, "disagree": 0}, "on_each_pair's_order": {"agree": 3, "disagree": 0}, "mean_difference": 0.0167, "mean_absolute_difference_as_percent_of_the_mean_size": 0.0, "mean_absolute_difference_in_changes_between_members_as_percent_of_their_mean_size": 0.9}, "PBEsol against r²SCAN": {"on_each_member's_sign": {"agree": 3, "disagree": 0}, "on_each_pair's_order": {"agree": 3, "disagree": 0}, "mean_difference": -0.0333, "mean_absolute_difference_as_percent_of_the_mean_size": 0.0, "mean_absolute_difference_in_changes_between_members_as_percent_of_their_mean_size": 2.6}}}, {"quantity": "shift from free Zr(NEtMe)4's C bonded to 3 H and N, in eV", "methods_and_checks": ["Plane-wave PAW DFT in VASP 6.6.1, as the difference of total energies with and without a core hole, corrected on a surface for the hole's periodic images. Each functional takes the same structure, which r²SCAN+rVV10 in our DFT code relaxed, mostly from a learned potential's proposal. Each element's binding energies are tied to one measured line, so the functionals' agreement on their size shows little, and it's their changes between members that test them. The runs have a frozen core, and on our test molecules r²SCAN's 2p shifts of Al, Si, P and S were on average 6 to 7% larger than all-electron PySCF's, by up to 0.6 eV, and some metals' were off by as large a share or more. A small shift whose initial- and final-state parts nearly cancel can be off by a larger one. A member with unlike atoms of an element gives the sort that its note names. Unless the quantity names an element, that atom can be of another element from one member to the next, as the one that binds comes first. Outside metals each face has its own zero, its vacuum level, so a change of binding energy between faces includes that of their potentials, and spectra wouldn't show it as it stands. Members can differ in their site and coverage, and their own records have the known errors."], "members": [{"member": "hydroxylated α-Al₂O₃(0001), with 15.3 bridging OH per nm²", "note": "1s of C in Zr(NEtMe)4, bonded to 3 H and N; counted from free Zr(NEtMe)4's C bonded to 3 H and N (the mean of 4 such atoms, at 290.77 eV in r²SCAN, which lie from 290.72 to 290.89); its sort is unchecked against measurements", "r²SCAN": -1.06, "HSE06": -1.07, "PBEsol": -1.06}, {"member": "α-cristobalite SiO₂(101) with 4.9 single silanols per nm²", "note": "1s of C in Zr(NEtMe)4 (which has no bond to the surface), bonded to 3 H and N; counted from free Zr(NEtMe)4's C bonded to 3 H and N (the mean of 4 such atoms, at 290.77 eV in r²SCAN, which lie from 290.72 to 290.89); its own record has a doubt; its sort is unchecked against measurements", "r²SCAN": 0.1, "HSE06": 0.08, "PBEsol": 0.07}, {"member": "hydroxylated monoclinic ZrO₂(-111), with 4.5 bridging OH per nm²", "note": "1s of C in Zr(NEtMe)4, bonded to 3 H and N; the mean of 3 at -1.13 and 1 at -0.34 in r²SCAN; counted from free Zr(NEtMe)4's C bonded to 3 H and N (the mean of 4 such atoms, at 290.77 eV in r²SCAN, which lie from 290.72 to 290.89); its sort is unchecked against measurements", "r²SCAN": -0.93, "HSE06": -0.94, "PBEsol": -0.94}], "agreement": {"margin": 0.1, "all methods": {"on_each_member's_sign": {"agree": 2, "disagree": 0, "too_close_to_tell": 1}, "on_each_pair's_order": {"agree": 3, "disagree": 0}}, "HSE06 against r²SCAN": {"on_each_member's_sign": {"agree": 2, "disagree": 0, "too_close_to_tell": 1}, "on_each_pair's_order": {"agree": 3, "disagree": 0}, "mean_difference": -0.0133, "mean_absolute_difference_as_percent_of_the_mean_size": 1.9, "mean_absolute_difference_in_changes_between_members_as_percent_of_their_mean_size": 0.9}, "PBEsol against r²SCAN": {"on_each_member's_sign": {"agree": 2, "disagree": 0, "too_close_to_tell": 1}, "on_each_pair's_order": {"agree": 3, "disagree": 0}, "mean_difference": -0.0133, "mean_absolute_difference_as_percent_of_the_mean_size": 1.9, "mean_absolute_difference_in_changes_between_members_as_percent_of_their_mean_size": 2.6}}}, {"quantity": "shift from free Zr(NEtMe)4's C bonded to 2 H, N and C, in eV", "methods_and_checks": ["Plane-wave PAW DFT in VASP 6.6.1, as the difference of total energies with and without a core hole, corrected on a surface for the hole's periodic images. Each functional takes the same structure, which r²SCAN+rVV10 in our DFT code relaxed, mostly from a learned potential's proposal. Each element's binding energies are tied to one measured line, so the functionals' agreement on their size shows little, and it's their changes between members that test them. The runs have a frozen core, and on our test molecules r²SCAN's 2p shifts of Al, Si, P and S were on average 6 to 7% larger than all-electron PySCF's, by up to 0.6 eV, and some metals' were off by as large a share or more. A small shift whose initial- and final-state parts nearly cancel can be off by a larger one. A member with unlike atoms of an element gives the sort that its note names. Unless the quantity names an element, that atom can be of another element from one member to the next, as the one that binds comes first. Outside metals each face has its own zero, its vacuum level, so a change of binding energy between faces includes that of their potentials, and spectra wouldn't show it as it stands. Members can differ in their site and coverage, and their own records have the known errors."], "members": [{"member": "hydroxylated α-Al₂O₃(0001), with 15.3 bridging OH per nm²", "note": "1s of C in Zr(NEtMe)4, bonded to 2 H, N and C; counted from free Zr(NEtMe)4's C bonded to 2 H, N and C; its sort is unchecked against measurements", "r²SCAN": -1.0, "HSE06": -1.01, "PBEsol": -1.01}, {"member": "α-cristobalite SiO₂(101) with 4.9 single silanols per nm²", "note": "1s of C in Zr(NEtMe)4 (which has no bond to the surface), bonded to 2 H, N and C; counted from free Zr(NEtMe)4's C bonded to 2 H, N and C; its own record has a doubt; its sort is unchecked against measurements", "r²SCAN": 0.17, "HSE06": 0.16, "PBEsol": 0.14}, {"member": "hydroxylated monoclinic ZrO₂(-111), with 4.5 bridging OH per nm²", "note": "1s of C in Zr(NEtMe)4, bonded to 2 H, N and C; counted from free Zr(NEtMe)4's C bonded to 2 H, N and C; its sort is unchecked against measurements", "r²SCAN": -0.91, "HSE06": -0.91, "PBEsol": -0.92}], "agreement": {"margin": 0.1, "all methods": {"on_each_member's_sign": {"agree": 3, "disagree": 0}, "on_each_pair's_order": {"agree": 2, "disagree": 0, "too_close_to_tell": 1}}, "HSE06 against r²SCAN": {"on_each_member's_sign": {"agree": 3, "disagree": 0}, "on_each_pair's_order": {"agree": 2, "disagree": 0, "too_close_to_tell": 1}, "mean_difference": -0.00667, "mean_absolute_difference_as_percent_of_the_mean_size": 1.0, "mean_absolute_difference_in_changes_between_members_as_percent_of_their_mean_size": 0.9}, "PBEsol against r²SCAN": {"on_each_member's_sign": {"agree": 3, "disagree": 0}, "on_each_pair's_order": {"agree": 2, "disagree": 0, "too_close_to_tell": 1}, "mean_difference": -0.0167, "mean_absolute_difference_as_percent_of_the_mean_size": 2.4, "mean_absolute_difference_in_changes_between_members_as_percent_of_their_mean_size": 1.7}}}, {"quantity": "shift from free Zr(NEtMe)4's C bonded to 3 H and C, in eV", "methods_and_checks": ["Plane-wave PAW DFT in VASP 6.6.1, as the difference of total energies with and without a core hole, corrected on a surface for the hole's periodic images. Each functional takes the same structure, which r²SCAN+rVV10 in our DFT code relaxed, mostly from a learned potential's proposal. Each element's binding energies are tied to one measured line, so the functionals' agreement on their size shows little, and it's their changes between members that test them. The runs have a frozen core, and on our test molecules r²SCAN's 2p shifts of Al, Si, P and S were on average 6 to 7% larger than all-electron PySCF's, by up to 0.6 eV, and some metals' were off by as large a share or more. A small shift whose initial- and final-state parts nearly cancel can be off by a larger one. A member with unlike atoms of an element gives the sort that its note names. Unless the quantity names an element, that atom can be of another element from one member to the next, as the one that binds comes first. Outside metals each face has its own zero, its vacuum level, so a change of binding energy between faces includes that of their potentials, and spectra wouldn't show it as it stands. Members can differ in their site and coverage, and their own records have the known errors."], "members": [{"member": "hydroxylated α-Al₂O₃(0001), with 15.3 bridging OH per nm²", "note": "1s of C in Zr(NEtMe)4, bonded to 3 H and C; counted from free Zr(NEtMe)4's C bonded to 3 H and C; its sort is unchecked against measurements", "r²SCAN": -1.08, "HSE06": -1.08, "PBEsol": -1.08}, {"member": "α-cristobalite SiO₂(101) with 4.9 single silanols per nm²", "note": "1s of C in Zr(NEtMe)4 (which has no bond to the surface), bonded to 3 H and C; the mean of 3 at -0.18 and 1 at 0.39 in r²SCAN; counted from free Zr(NEtMe)4's C bonded to 3 H and C; its own record has a doubt; its sort is unchecked against measurements", "r²SCAN": -0.04, "HSE06": -0.03, "PBEsol": -0.1}, {"member": "hydroxylated monoclinic ZrO₂(-111), with 4.5 bridging OH per nm²", "note": "1s of C in Zr(NEtMe)4, bonded to 3 H and C; counted from free Zr(NEtMe)4's C bonded to 3 H and C; its sort is unchecked against measurements", "r²SCAN": -0.72, "HSE06": -0.72, "PBEsol": -0.7}], "agreement": {"margin": 0.1, "all methods": {"on_each_member's_sign": {"agree": 2, "disagree": 0, "too_close_to_tell": 1}, "on_each_pair's_order": {"agree": 3, "disagree": 0}}, "HSE06 against r²SCAN": {"on_each_member's_sign": {"agree": 2, "disagree": 0, "too_close_to_tell": 1}, "on_each_pair's_order": {"agree": 3, "disagree": 0}, "mean_difference": 0.00333, "mean_absolute_difference_as_percent_of_the_mean_size": 0.5, "mean_absolute_difference_in_changes_between_members_as_percent_of_their_mean_size": 1.0}, "PBEsol against r²SCAN": {"on_each_member's_sign": {"agree": 2, "disagree": 0, "too_close_to_tell": 1}, "on_each_pair's_order": {"agree": 3, "disagree": 0}, "mean_difference": -0.0133, "mean_absolute_difference_as_percent_of_the_mean_size": 4.3, "mean_absolute_difference_in_changes_between_members_as_percent_of_their_mean_size": 7.7}}}, {"quantity": "shift from the substrate's own line, of a surface atom that the species has changed, in eV", "methods_and_checks": ["Plane-wave PAW DFT in VASP 6.6.1, as the difference of total energies with and without a core hole, corrected on a surface for the hole's periodic images. Each functional takes the same structure, which r²SCAN+rVV10 in our DFT code relaxed, mostly from a learned potential's proposal. Each element's binding energies are tied to one measured line, so the functionals' agreement on their size shows little, and it's their changes between members that test them. The runs have a frozen core, and on our test molecules r²SCAN's 2p shifts of Al, Si, P and S were on average 6 to 7% larger than all-electron PySCF's, by up to 0.6 eV, and some metals' were off by as large a share or more. A small shift whose initial- and final-state parts nearly cancel can be off by a larger one. A member with unlike atoms of an element gives the sort that its note names. Unless the quantity names an element, that atom can be of another element from one member to the next, as the one that binds comes first. Outside metals each face has its own zero, its vacuum level, so a change of binding energy between faces includes that of their potentials, and spectra wouldn't show it as it stands. Members can differ in their site and coverage, and their own records have the known errors."], "members": [{"member": "hydroxylated α-Al₂O₃(0001), with 15.3 bridging OH per nm²", "note": "1s of surface O bonded to H and 2 Al, and to Zr of the species; its sort is unchecked against measurements", "r²SCAN": 1.24, "HSE06": 1.27, "PBEsol": 1.08}, {"member": "hydroxylated monoclinic ZrO₂(-111), with 4.5 bridging OH per nm²", "note": "3d5/2 of surface Zr bonded to 6 O, and to N of the species; its sort is unchecked against measurements", "r²SCAN": -0.09, "HSE06": -0.07, "PBEsol": -0.09}], "agreement": {"margin": 0.1, "all methods": {"on_each_member's_sign": {"agree": 1, "disagree": 0, "too_close_to_tell": 1}, "on_each_pair's_order": {"agree": 1, "disagree": 0}}, "HSE06 against r²SCAN": {"on_each_member's_sign": {"agree": 1, "disagree": 0, "too_close_to_tell": 1}, "on_each_pair's_order": {"agree": 1, "disagree": 0}, "mean_difference": 0.025, "mean_absolute_difference_as_percent_of_the_mean_size": 3.8, "mean_absolute_difference_in_changes_between_members_as_percent_of_their_mean_size": 0.8}, "PBEsol against r²SCAN": {"on_each_member's_sign": {"agree": 1, "disagree": 0, "too_close_to_tell": 1}, "on_each_pair's_order": {"agree": 1, "disagree": 0}, "mean_difference": -0.08, "mean_absolute_difference_as_percent_of_the_mean_size": 12.0, "mean_absolute_difference_in_changes_between_members_as_percent_of_their_mean_size": 12.0}}}]}